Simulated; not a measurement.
{"series": "Core levels after adsorption of the compounds MH3 on Ir(111), with a quarter layer of O in fcc hollows (2×2)", "what_changes": "the central atom M", "about": "These values are gathered from the members' own records, and the series may have further members that aren't given here. A pair of members is compared in the methods that have both. The methods disagree on it if two put it in opposite orders, each by more than any stated margin, and it's otherwise too close to tell if one is within that margin. Signs are counted likewise. A percentage is null where the mean size is within the margin. Agreement between methods doesn't show that they're right.", "quantities": [{"quantity": "shift of the named atom's line from the free molecule's, in eV", "methods_and_checks": ["Plane-wave PAW DFT in VASP 6.6.1, as the difference of total energies with and without a core hole, corrected on a surface for the hole's periodic images. Each functional takes the same structure, which r²SCAN+rVV10 in our DFT code relaxed, mostly from a learned potential's proposal. Each element's binding energies are tied to one measured line, so the functionals' agreement on their size shows little, and it's their changes between members that test them. The runs have a frozen core, and on our test molecules r²SCAN's 2p shifts of Al, Si, P and S were on average 6 to 7% larger than all-electron PySCF's, by up to 0.6 eV, and some metals' were off by as large a share or more. A small shift whose initial- and final-state parts nearly cancel can be off by a larger one. A member with unlike atoms of an element gives the sort that its note names. Unless the quantity names an element, that atom can be of another element from one member to the next, as the one that binds comes first. Outside metals each face has its own zero, its vacuum level, so a change of binding energy between faces includes that of their potentials, and spectra wouldn't show it as it stands. Members can differ in their site and coverage, and their own records have the known errors."], "members": [{"member": "BH3", "note": "1s of B in BH3, bonded to 3 H, and to 3 Ir of the surface; counted from free BH3's B bonded to 3 H; its sort is unchecked against measurements", "r²SCAN": -3.08, "RPBE": -3.33, "PBEsol": -3.12}, {"member": "PH3", "note": "2p3/2 of P in PH3, bonded to 3 H, and to Ir of the surface; counted from free PH3's P bonded to 3 H; its sort is unchecked against measurements", "r²SCAN": -0.66, "RPBE": -0.88, "PBEsol": -0.69}, {"member": "AsH3", "note": "3d5/2 of As in AsH3, bonded to 3 H, and to Ir of the surface; counted from free AsH3's As bonded to 3 H; its sort is unchecked against measurements", "r²SCAN": -0.75, "RPBE": -0.94, "PBEsol": -0.75}], "agreement": {"margin": 0.1, "all methods": {"on_each_member's_sign": {"agree": 3, "disagree": 0}, "on_each_pair's_order": {"agree": 2, "disagree": 0, "too_close_to_tell": 1}}, "RPBE against r²SCAN": {"on_each_member's_sign": {"agree": 3, "disagree": 0}, "on_each_pair's_order": {"agree": 2, "disagree": 0, "too_close_to_tell": 1}, "mean_difference": -0.22, "mean_absolute_difference_as_percent_of_the_mean_size": 14.7, "mean_absolute_difference_in_changes_between_members_as_percent_of_their_mean_size": 2.5}, "PBEsol against r²SCAN": {"on_each_member's_sign": {"agree": 3, "disagree": 0}, "on_each_pair's_order": {"agree": 2, "disagree": 0, "too_close_to_tell": 1}, "mean_difference": -0.0233, "mean_absolute_difference_as_percent_of_the_mean_size": 1.6, "mean_absolute_difference_in_changes_between_members_as_percent_of_their_mean_size": 1.7}}}, {"quantity": "shift from the substrate's own line, of a surface atom that the species has changed, in eV", "methods_and_checks": ["Plane-wave PAW DFT in VASP 6.6.1, as the difference of total energies with and without a core hole, corrected on a surface for the hole's periodic images. Each functional takes the same structure, which r²SCAN+rVV10 in our DFT code relaxed, mostly from a learned potential's proposal. Each element's binding energies are tied to one measured line, so the functionals' agreement on their size shows little, and it's their changes between members that test them. The runs have a frozen core, and on our test molecules r²SCAN's 2p shifts of Al, Si, P and S were on average 6 to 7% larger than all-electron PySCF's, by up to 0.6 eV, and some metals' were off by as large a share or more. A small shift whose initial- and final-state parts nearly cancel can be off by a larger one. A member with unlike atoms of an element gives the sort that its note names. Unless the quantity names an element, that atom can be of another element from one member to the next, as the one that binds comes first. Outside metals each face has its own zero, its vacuum level, so a change of binding energy between faces includes that of their potentials, and spectra wouldn't show it as it stands. Members can differ in their site and coverage, and their own records have the known errors."], "members": [{"member": "BH3", "note": "4f7/2 of surface Ir bonded to O and 9 Ir, and to B of the species; its sort is unchecked against measurements", "r²SCAN": 0.07, "RPBE": 0.06, "PBEsol": 0.05}, {"member": "PH3", "note": "4f7/2 of surface Ir bonded to 9 Ir, and to P of the species; its sort is unchecked against measurements", "r²SCAN": -0.24, "RPBE": -0.24, "PBEsol": -0.26}, {"member": "AsH3", "note": "4f7/2 of surface Ir bonded to 9 Ir, and to As of the species; its sort is unchecked against measurements", "r²SCAN": -0.29, "RPBE": -0.3, "PBEsol": -0.3}], "agreement": {"margin": 0.1, "all methods": {"on_each_member's_sign": {"agree": 2, "disagree": 0, "too_close_to_tell": 1}, "on_each_pair's_order": {"agree": 2, "disagree": 0, "too_close_to_tell": 1}}, "RPBE against r²SCAN": {"on_each_member's_sign": {"agree": 2, "disagree": 0, "too_close_to_tell": 1}, "on_each_pair's_order": {"agree": 2, "disagree": 0, "too_close_to_tell": 1}, "mean_difference": -0.00667, "mean_absolute_difference_as_percent_of_the_mean_size": 3.3, "mean_absolute_difference_in_changes_between_members_as_percent_of_their_mean_size": 2.8}, "PBEsol against r²SCAN": {"on_each_member's_sign": {"agree": 2, "disagree": 0, "too_close_to_tell": 1}, "on_each_pair's_order": {"agree": 2, "disagree": 0, "too_close_to_tell": 1}, "mean_difference": -0.0167, "mean_absolute_difference_as_percent_of_the_mean_size": 8.3, "mean_absolute_difference_in_changes_between_members_as_percent_of_their_mean_size": 2.8}}}]}